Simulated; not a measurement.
{"formula": "Nd2BiO2", "space_group": "I4/mmm", "property": "vacancy", "of": {"defect": "Nd vacancy", "charge": 0}, "method": {"name": "r²SCAN supercell, relaxed in a fixed cell", "program": "our DFT code", "known_error": "In 25 pure metals the vacancy's energy was 0.3 eV from the measured one on average and up to 1.1 eV off; no alloy or metallic compound was checked, and of magnetic compounds only two oxides, whose O vacancies were 0.3 and 0.9 eV too high."}, "notes": ["The values leave out spin–orbit coupling.", "The remaining notes are on the crystal's structure and ground state.", "Nd is calculated as trivalent, with its 4f electrons held in the core, so their moment and levels are left out. Its PAW file is pslibrary's, regenerated with an added f projector that was set by agreement with VASP.", "The ground state's values with spin–orbit coupling are our DFT code's without it, plus the changes that VASP finds in r²SCAN, since our DFT code can't add it with our PAW files that hold 4f electrons in the core."], "values": {"formation_energy_with_its_atom_put_in_its_element_eV": null, "element_as": null, "change_of_net_moment_without_4f_moments_muB": null}, "structure": {"cell": {"a": 4.01, "c": 13.971}, "sites": [["Nd", "4e", 0, 0, 0.3347], ["Bi", "2a", 0, 0, 0], ["O", "4d", 0, 0.5, 0.25]], "relaxed_in": "r²SCAN", "starting_structure": "a calculated one from the Materials Project"}, "ground_state": {"method": "r²SCAN", "program": "our DFT code", "energy_above_hull_meV_per_atom": 0, "magnetic_order_without_4f_moments": "none"}, "notes_on_the_results": {"notes": ["Its energy isn't settled. It seems to shift the Fermi level of so small a supercell, which can make its energy far too high. In a supercell of 50 atoms that repeats every 9.4 Å, the calculation gave 7.22 eV for the vacancy, against double hcp Nd (space group P6_3/mmc). A lone vacancy's energy in this crystal may be very different, so nothing here counts as a value. A learned potential (PET-OMat) gave DFT its first guess."]}, "run_times": {"this_property": ["The learned potential PET-OMat, relaxations of a supercell with a vacancy (49 atoms, 1 defect position): 37 s on 16 vCPUs (AMD EPYC).", "Our DFT code, r²SCAN relaxation in a fixed cell, 3 runs (18 k-points): from 70 s (49 atoms, 5 steps) to 1.8 min (49 atoms, 9 steps) on 16 vCPUs (Intel Xeon), summing to 4.5 min.", "Our DFT code, r²SCAN single point, 4 runs: from 22 s (5 atoms, 1,440 k-points) to 6.3 min (49 atoms, 144 k-points) on 16 vCPUs (Intel Xeon), summing to 9.9 min.", "Our DFT code, r²SCAN single point (5 atoms, 180 k-points): 8 s on 4 vCPUs (Intel Xeon).", "Together these used 4.0 vCPU-hours.", "Its runs, timed or not, include those on the perfect crystal, but not any shared ones behind its element's energy."]}}